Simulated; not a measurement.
{"material": "amorphous SiO₂/largely crystalline HfO₂ with an oxide layer of 50% Ca and 50% Mg, at 10.9×10¹⁴ cations/cm²", "family": "thinner and thicker dipole layers between amorphous silica and largely crystalline hafnia", "design": {"dopant": "Ca", "codopant": "Mg", "share": 50, "cations": 12}, "added_cations_1e14_per_cm2": {"Ca": 5.44, "Mg": 5.44}, "method": "Learned potentials made this structure. NEP89 quenched the two films, and PET-MAD relaxed them, and then, with every mass set to 25 u, melted the middle of the stack at 5000 K, held it at 3200 K for 4.5 ps, cooled it to 1400 K in 9 ps and then to 100 K, and relaxed it. r²SCAN at 500 eV (PAW, Γ point, dipole correction) then relaxed it for up to 12 steps, towards 0.12 eV/Å. Atoms tagged 0 stayed where the potentials put them, and those tagged 2 moved as one body. The undoped stacks' and crystalline oxides' values were calculated beforehand in the DFT code, with the same PAW files. A threshold shift is the vacuum step of a blank, which is the same stack with a layer of HfO₂, less this stack's. The blank's layer has as many cations as this one. What HSE06 adds to the blank is taken from a blank with eight. No cell was tested for whether bonds still join the silica to the hafnia.", "check_against_measurements": "At this dose the method failed its check. With La, Al and Y, mean shifts from the blank were 0.37 V off, where predicting no shift gives 0.29, though the three came out in the measured order. From the stack with no layer, which wasn't the check's zero, they were 0.20 V off. The measured values were interpolated or scaled from other doses, and the other elements and quantities are unchecked at this one. No measured shift was compared for Ca. Measured with Mg alone, in other stacks: −0.2 V (Ritzenthaler et al., ICICDT 2015) and −0.5 V (Sato et al., VLSI Symposium 2008), both at unknown doses.", "limits": "There is no silicon channel, gate metal or fixed charge, and the layer was put at the interface by hand. The potentials have no explicit long-range electrostatics. PET-MAD's energies favour large dipoles more than r²SCAN's do, so it probably exaggerates differences between layers. The slab's free faces can set its gap. The melt's height is fixed by an assumed volume for each oxide, which the added thickness mostly repeats.", "note": "This is one small glass. Its step scatters from glass to glass by 0.6 to 1.2 V, depending on the layer, so only the mean of many is a prediction. A state's shares are as the DFT code divides it among the atoms, and another division would give other shares.", "zero_of_the_shifts": "The blank only adds HfO₂ to HfO₂, which should shift nothing, yet its vacuum step lies 0.41 ± 0.05 V from that of the stack with no layer, for an unknown cause. So the zero of these shifts is unsure by about that much, and those from the blank were mostly more negative than the measured ones.", "threshold_shift_of_all_cells_V": {"mean": -1.0, "standard_error": 0.08, "cells": 127, "mean_from_the_stack_with_no_layer": -0.579}, "r2SCAN": {"vacuum_step_hafnia_less_silica_eV": -0.148, "slab_gap_eV": 4.253, "highest_filled_state_shares": {"O": 0.95, "Si": 0.0, "Hf": 0.04, "Ca": 0.0, "Mg": 0.0}, "lowest_empty_state_shares": {"O": 0.66, "Si": 0.21, "Hf": 0.03, "Ca": 0.04, "Mg": 0.06}, "threshold_shift_V": -1.191, "largest_force_left_eV_per_angstrom": 0.109, "dopants": {"Ca": {"effective_coordination_number": 5.31, "oxygen_bond_angstrom": 2.369, "share_of_its_oxygens_on_Si": 0.54, "share_of_its_oxygens_on_Hf": 0.46}, "Mg": {"effective_coordination_number": 4.39, "oxygen_bond_angstrom": 2.029, "share_of_its_oxygens_on_Si": 0.54, "share_of_its_oxygens_on_Hf": 0.5}}, "Si_O_Si_bridges": 40, "oxygens_on_one_Si": 15, "O_O_bonds": 0}, "structure_from_the_learned_potentials": {"cell_angstrom": [10.5, 10.5, 29.0], "elements": "O O O O O O O O O O Si O O Si O Si O Si Si Si O O Si O Si Si O O O O O O O O O Si Si Si Si O O O O Si Si Si Si O O O O O O Si O Si Si Si O Si Si O O O Si O O O O O O O Hf O O Hf O O O Hf Hf O Hf O Hf Hf Hf Hf O Hf O O Hf O O O Hf Hf Hf O O O O O O O O O O O O Hf Hf O Hf Hf O O O Hf O O Hf O O O O O Hf O O O O O O Hf O O Hf O O O O Hf O Ca O Mg O Ca O O O O O O Ca Ca Mg Mg O Mg O Ca Mg O Ca Mg", "tags": "000000101001100110010111001110000001011111110011010100101011101010111111111211222211112211212122112222211112221211221211111121212122122122112222111111111111111111111111", "positions_angstrom": [[5.554, 1.892, 6.138], [6.562, 4.452, 5.63], [10.26, 9.547, 7.576], [0.335, 1.472, 8.695], [4.855, 10.169, 7.503], [3.696, 0.195, 5.162], [5.993, 4.682, 11.944], [0.95, 10.071, 5.249], [9.284, 8.413, 11.569], [6.982, 8.707, 7.604], [5.445, 3.518, 6.433], [4.952, 9.341, 12.671], [8.534, 0.789, 15.658], [2.313, 3.588, 6.066], [0.058, 5.784, 7.841], [3.588, 7.055, 9.494], [9.556, 3.748, 12.738], [0.138, 5.9, 6.227], [1.889, 1.726, 8.298], [1.465, 8.553, 10.807], [4.656, 7.613, 8.408], [2.471, 6.063, 8.852], [2.787, 6.394, 16.662], [7.373, 3.58, 9.983], [2.177, 0.62, 5.622], [10.296, 10.442, 8.904], [3.83, 5.204, 13.725], [0.599, 7.049, 10.396], [6.908, 2.198, 12.277], [8.821, 9.131, 5.545], [3.919, 3.954, 5.975], [5.776, 3.847, 8.023], [0.394, 7.495, 5.877], [2.238, 0.575, 7.231], [6.264, 9.827, 5.362], [6.038, 9.029, 11.56], [7.304, 8.705, 5.99], [3.192, 2.205, 11.17], [0.928, 5.673, 9.219], [10.225, 6.381, 12.955], [8.916, 10.429, 9.786], [6.304, 5.925, 9.662], [2.874, 8.367, 10.079], [2.814, 3.978, 13.501], [7.601, 5.665, 6.073], [6.919, 4.729, 8.827], [8.889, 10.0, 11.39], [4.168, 6.33, 10.84], [7.612, 5.646, 7.695], [1.278, 4.439, 14.071], [9.173, 5.46, 5.626], [9.784, 0.434, 12.34], [2.057, 3.175, 7.614], [10.387, 9.056, 6.033], [0.813, 9.753, 9.964], [5.102, 0.3, 6.019], [5.742, 6.068, 11.134], [5.566, 8.991, 8.369], [0.534, 4.392, 10.012], [9.709, 6.877, 11.452], [6.248, 3.187, 11.263], [7.103, 7.134, 5.536], [6.332, 7.389, 11.863], [1.957, 2.213, 5.2], [10.218, 4.869, 13.651], [1.336, 4.87, 5.716], [5.77, 9.298, 9.958], [2.604, 3.548, 11.921], [4.803, 2.545, 10.893], [8.757, 5.842, 10.793], [2.705, 1.807, 9.674], [7.342, 9.95, 11.893], [6.693, 0.95, 16.323], [9.987, 1.783, 18.258], [8.314, 7.079, 20.077], [1.368, 7.267, 22.305], [6.362, 2.458, 15.051], [8.377, 4.549, 20.006], [8.367, 5.902, 23.781], [10.118, 4.602, 23.41], [4.87, 2.018, 22.308], [4.87, 5.899, 23.777], [10.209, 5.697, 19.704], [8.323, 1.79, 20.183], [1.337, 2.965, 18.39], [8.423, 8.371, 18.234], [6.616, 9.851, 23.407], [6.62, 4.606, 23.408], [1.422, 8.744, 12.372], [6.581, 0.369, 19.672], [6.616, 8.379, 22.015], [10.145, 4.339, 18.055], [1.367, 2.017, 22.31], [1.39, 7.056, 20.208], [1.366, 8.707, 23.83], [8.366, 0.649, 23.785], [7.817, 5.918, 16.187], [10.064, 0.383, 19.743], [10.116, 9.853, 23.408], [3.119, 3.128, 22.024], [10.118, 3.129, 22.022], [8.365, 8.708, 23.827], [4.871, 3.459, 23.835], [4.859, 9.831, 19.519], [10.164, 7.145, 18.344], [8.65, 7.742, 16.19], [4.935, 6.972, 20.203], [4.864, 0.649, 23.78], [10.118, 8.378, 22.018], [3.118, 8.38, 22.018], [1.573, 4.563, 19.702], [8.367, 7.267, 22.303], [3.254, 5.787, 19.743], [6.949, 9.85, 17.784], [4.867, 7.267, 22.304], [3.119, 4.602, 23.41], [1.323, 1.776, 20.099], [1.368, 5.898, 23.778], [10.207, 9.676, 17.919], [6.637, 5.836, 19.576], [3.549, 2.775, 14.343], [3.19, 2.005, 18.22], [1.308, 8.447, 18.562], [4.876, 4.657, 19.274], [8.368, 3.46, 23.835], [8.373, 9.744, 19.859], [10.115, 5.85, 21.823], [1.323, 9.752, 20.046], [8.368, 2.016, 22.31], [4.902, 1.73, 20.229], [1.367, 3.456, 23.838], [3.11, 0.601, 21.824], [1.066, 2.518, 16.434], [3.118, 5.852, 21.824], [10.113, 0.6, 21.825], [3.155, 0.43, 19.631], [4.867, 8.707, 23.831], [6.615, 0.601, 21.824], [8.444, 3.169, 18.605], [6.813, 7.044, 17.921], [1.365, 0.648, 23.782], [6.619, 5.851, 21.82], [6.62, 3.129, 22.021], [3.116, 9.854, 23.408], [2.907, 0.993, 12.188], [4.844, 8.686, 17.504], [6.436, 5.736, 14.896], [1.238, 0.127, 12.969], [1.005, 10.4, 14.952], [8.528, 1.941, 13.708], [1.347, 6.821, 16.056], [4.05, 7.088, 15.972], [7.312, 4.556, 17.639], [9.515, 5.019, 15.136], [6.621, 1.952, 18.152], [2.69, 9.833, 17.873], [2.831, 1.04, 15.999], [4.801, 7.229, 13.937], [0.785, 4.594, 16.125], [4.894, 2.874, 18.676], [2.612, 4.812, 17.064], [10.345, 0.772, 16.385], [2.937, 7.114, 18.195], [4.972, 0.982, 13.449], [5.336, 4.092, 14.576], [5.023, 0.045, 15.711], [0.144, 8.24, 14.815], [9.342, 4.0, 10.814]]}, "structure_after_r2SCAN": {"cell_angstrom": [10.5, 10.5, 29.0], "elements": "O O O O O O O O O O Si O O Si O Si O Si Si Si O O Si O Si Si O O O O O O O O O Si Si Si Si O O O O Si Si Si Si O O O O O O Si O Si Si Si O Si Si O O O Si O O O O O O O Hf O O Hf O O O Hf Hf O Hf O Hf Hf Hf Hf O Hf O O Hf O O O Hf Hf Hf O O O O O O O O O O O O Hf Hf O Hf Hf O O O Hf O O Hf O O O O O Hf O O O O O O Hf O O Hf O O O O Hf O Ca O Mg O Ca O O O O O O Ca Ca Mg Mg O Mg O Ca Mg O Ca Mg", "tags": "000000101001100110010111001110000001011111110011010100101011101010111111111211222211112211212122112222211112221211221211111121212122122122112222111111111111111111111111", "positions_angstrom": [[5.554, 1.892, 6.138], [6.562, 4.452, 5.63], [10.26, 9.547, 7.576], [0.335, 1.472, 8.695], [4.855, 10.169, 7.503], [3.696, 0.195, 5.162], [6.081, 4.626, 11.918], [0.95, 10.071, 5.249], [9.331, 8.442, 11.462], [6.982, 8.707, 7.604], [5.445, 3.518, 6.433], [4.968, 9.413, 12.572], [8.79, 1.003, 15.503], [2.313, 3.588, 6.066], [0.058, 5.784, 7.841], [3.602, 7.04, 9.486], [9.714, 3.833, 12.626], [0.138, 5.9, 6.227], [1.889, 1.726, 8.298], [1.504, 8.577, 10.776], [4.656, 7.613, 8.408], [2.499, 6.086, 8.779], [3.052, 6.597, 16.473], [7.462, 3.586, 9.911], [2.177, 0.62, 5.622], [10.296, 10.442, 8.904], [3.995, 5.412, 13.514], [0.646, 7.086, 10.311], [7.093, 2.147, 12.102], [8.821, 9.131, 5.545], [3.919, 3.954, 5.975], [5.776, 3.847, 8.023], [0.394, 7.495, 5.877], [2.238, 0.575, 7.231], [6.264, 9.827, 5.362], [6.074, 9.042, 11.51], [7.304, 8.705, 5.99], [3.297, 2.266, 11.094], [0.974, 5.696, 9.186], [10.336, 6.451, 12.8], [8.918, 10.453, 9.765], [6.293, 5.897, 9.675], [2.928, 8.361, 10.097], [3.016, 4.148, 13.327], [7.601, 5.665, 6.073], [6.919, 4.729, 8.827], [8.919, 10.021, 11.366], [4.16, 6.269, 10.808], [7.612, 5.646, 7.695], [1.471, 4.58, 13.876], [9.173, 5.46, 5.626], [9.851, 0.453, 12.273], [2.057, 3.175, 7.614], [10.387, 9.056, 6.033], [0.867, 9.765, 9.908], [5.102, 0.3, 6.019], [5.726, 6.03, 11.146], [5.566, 8.991, 8.369], [0.63, 4.407, 9.985], [9.751, 6.913, 11.337], [6.365, 3.154, 11.168], [7.103, 7.134, 5.536], [6.32, 7.392, 11.804], [1.957, 2.213, 5.2], [10.395, 4.966, 13.512], [1.336, 4.87, 5.716], [5.819, 9.335, 9.926], [2.78, 3.666, 11.764], [4.921, 2.52, 10.802], [8.804, 5.878, 10.669], [2.759, 1.809, 9.635], [7.388, 9.919, 11.899], [6.947, 1.182, 16.128], [10.294, 2.09, 18.017], [8.614, 7.412, 19.801], [1.692, 7.62, 22.046], [6.633, 2.668, 14.812], [8.697, 4.874, 19.754], [8.692, 6.255, 23.521], [10.442, 4.955, 23.15], [5.194, 2.371, 22.049], [5.194, 6.252, 23.518], [10.529, 6.014, 19.451], [8.633, 2.121, 19.931], [1.688, 3.287, 18.135], [8.724, 8.662, 18.001], [6.94, 10.204, 23.148], [6.945, 4.959, 23.148], [1.456, 8.815, 12.332], [6.888, 0.686, 19.443], [6.94, 8.732, 21.756], [10.467, 4.644, 17.821], [1.691, 2.37, 22.05], [1.692, 7.392, 19.969], [1.691, 9.06, 23.571], [8.69, 1.002, 23.525], [8.015, 6.193, 15.956], [10.366, 0.711, 19.504], [10.44, 10.206, 23.149], [3.443, 3.481, 21.764], [10.442, 3.482, 21.762], [8.689, 9.061, 23.568], [5.195, 3.812, 23.575], [5.17, 10.154, 19.319], [10.488, 7.446, 18.08], [8.92, 7.989, 15.934], [5.247, 7.305, 19.923], [5.188, 1.002, 23.52], [10.442, 8.731, 21.758], [3.442, 8.733, 21.758], [1.884, 4.884, 19.478], [8.691, 7.62, 22.043], [3.561, 6.094, 19.514], [7.215, 10.111, 17.573], [5.191, 7.62, 22.044], [3.443, 4.955, 23.151], [1.653, 2.115, 19.839], [1.693, 6.251, 23.519], [10.503, 9.974, 17.698], [6.932, 6.143, 19.341], [3.824, 2.977, 14.135], [3.522, 2.292, 17.944], [1.606, 8.783, 18.36], [5.178, 4.971, 19.034], [8.693, 3.812, 23.575], [8.686, 10.068, 19.61], [10.439, 6.203, 21.563], [1.632, 10.094, 19.828], [8.692, 2.369, 22.05], [5.22, 2.073, 19.965], [1.691, 3.809, 23.578], [3.434, 0.954, 21.564], [1.359, 2.781, 16.203], [3.442, 6.204, 21.564], [10.438, 0.953, 21.565], [3.476, 0.756, 19.396], [5.192, 9.06, 23.572], [6.939, 0.954, 21.564], [8.763, 3.485, 18.364], [7.108, 7.321, 17.662], [1.689, 1.001, 23.523], [6.944, 6.204, 21.561], [6.945, 3.482, 21.761], [3.44, 10.207, 23.149], [3.01, 1.093, 12.143], [5.136, 8.926, 17.347], [6.662, 5.97, 14.641], [1.358, 0.245, 12.86], [1.229, 10.599, 14.813], [8.701, 2.074, 13.577], [1.661, 6.976, 15.738], [4.372, 7.257, 15.87], [7.58, 4.824, 17.4], [9.713, 5.168, 14.989], [6.93, 2.238, 17.906], [3.014, 10.116, 17.657], [3.08, 1.256, 15.791], [4.9, 7.436, 13.83], [1.022, 4.864, 15.934], [5.215, 3.199, 18.39], [2.869, 5.025, 16.901], [10.613, 1.035, 16.207], [3.147, 7.381, 17.961], [5.171, 1.076, 13.3], [5.606, 4.294, 14.272], [5.291, 0.252, 15.499], [0.358, 8.438, 14.637], [9.418, 4.041, 10.723]]}, "run_times": ["melt and quench of 2 cells with the learned potential PET-MAD, 64 runs (168 atoms): 3,122 to 6,261 s each on 4 vCPUs (AMD EPYC, Intel Xeon).", "r²SCAN relaxation, 127 runs (168 atoms): 114 to 1,164 s each on 16 vCPUs (AMD EPYC, Intel Xeon).", "HSE06 single point, 4 runs (168 atoms): 612 to 856 s each on 16 vCPUs (AMD EPYC, Intel Xeon)."]}